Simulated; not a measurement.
{"formula": "BaSe2", "space_group": "C2/c", "property": "band gap", "method": {"name": "HSE06, without phonons or spin–orbit coupling, but for the values that name the coupling", "program": "dft", "known_error": "In our tests on 150 semiconductors to which it gave 1 to 4 eV, HSE06 missed the measured gap by 0.3 eV on average, and was up to about 1 eV too narrow in ionic ones."}, "notes": ["Coordinates of k are in the reciprocal axes of the conventional cell."], "caution": "The crystal's structure or ground state is in some doubt; see the notes after the results.", "structure": {"cell": {"a": 9.774, "b": 4.917, "c": 9.314, "beta": 117.89}, "sites": [["Ba", "4e", 0, 0.128, 0.25], ["Se", "8f", 0.1567, 0.3711, 0.0271]], "relaxed_in": "r²SCAN+rVV10", "starting_structure": "a measured one from the Crystallography Open Database"}, "values": {"band_gap_eV": 1.64, "gap_type": "indirect", "valence_top_at": "zone-boundary point k = (0.5, 0.5, −0.5)", "conduction_bottom_at": "zone-boundary point k = (1, 0, 0)", "least_direct_gap_eV": 1.72, "least_direct_gap_at": "zone-boundary point k = (0.5, 0.5, −0.5)", "band_gap_with_spin_orbit_eV": 1.6}, "ground_state": {"method": "r²SCAN+rVV10", "program": "dft", "energy_above_hull_meV_per_atom": 11, "band_gap_eV": 1.03, "magnetic_order": "none"}, "notes_on_the_results": {"notes": ["The gap with spin–orbit coupling is HSE06's, less the 0.04 eV that the coupling takes from the gap in r²SCAN on this structure.", "The remaining notes are on the crystal's structure and ground state.", "Only estimates put some other structures of this formula higher, so one may still be lower. They rest partly on a stored DFT result in the DFT code's r²SCAN, shifted by a fit to the scale of the DFT code's r²SCAN+rVV10, and partly on a structure that a learned potential relaxed, and DFT didn't."]}, "run_times": {"this_property": ["HSE06 single point with band energies (6 atoms, 81 k-points, bands at 7 k-points): 96 s on 16 vCPUs (AMD EPYC).", "r²SCAN single point, 2 runs (6 atoms): 4 s (60 k-points) and 14 s (240 k-points) on 4 vCPUs (AMD EPYC).", "r²SCAN single point with band energies, 4 runs (6 atoms, 60 k-points): from 7 s (bands at 15 k-points) to 13 s (bands at 40 k-points) on 4 vCPUs, summing to 41 s.", "r²SCAN+SOC single point with band energies (6 atoms, 60 k-points, with a search for the band edges): 86 s on 16 vCPUs (AMD EPYC).", "Together these used 52 vCPU-minutes.", "Of these, the runs added for a study of the band edges with spin–orbit coupling used 27 vCPU-minutes."]}}